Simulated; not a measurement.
{"formula": "Pd", "space_group": "Im-3m", "property": "band gap", "method": {"name": "HSE06, without phonons or spin–orbit coupling", "program": "dft", "known_error": "In our tests HSE06 closed several narrow gaps, of up to 0.3 eV, and an optical one of 0.75 eV. A zero can also be false where the real crystal has a lower symmetry."}, "caution": "The crystal's structure or ground state is in some doubt; see the notes after the results.", "structure": {"cell": {"a": 3.11}, "sites": [["Pd", "2a", 0, 0, 0]], "relaxed_in": "r²SCAN", "starting_structure": "a calculated one from the Open Quantum Materials Database"}, "values": {"band_gap_eV": 0.0}, "measured": ["Measured on Pd (Fm-3m): band gap 0 eV (a metal, no gap).", "Measured on Pd (phase not stated): band gap 0 eV (a metal, no gap)."], "ground_state": {"method": "r²SCAN", "program": "dft", "energy_above_hull_meV_per_atom": 54, "band_gap_eV": 0.0, "magnetic_order": "none"}, "notes_on_the_results": {"notes": ["The remaining notes are on the crystal's structure and ground state.", "Another structure of this formula, a measured one (COD 9008478) in space group Fm-3m, lies 54 meV per atom below the crystal."]}, "run_times": {"this_property": ["HSE06 single point with band energies (1 atom, 10×10×10 k-mesh, bands at 4 k-points): 7 s on 16 vCPUs (AMD EPYC)."]}}